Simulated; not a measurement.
{"film": "amorphous In–Ga–Zn oxide (In:Ga:Zn = 2:1:1)", "defect": "one H in an oxygen vacancy", "method": "Plane-wave PAW DFT in our DFT code, at the one k-point (¼, ¼, ¼) and at the film's own fixed lattice. r²SCAN found the structures, with the middle of a smooth cutoff at 330 eV in the searches and then at 540 eV. HSE06, DD-PBE0 and HISS are single points at those structures, at 510 eV. DD-PBE0 has 1/ε∞ = 0.267 of exact exchange, by the film's calculated ε∞, and HISS is a double range-separated hybrid. An even number of electrons was relaxed without spin, and then tested for a lower magnetic state in r²SCAN, but in the hybrids only at saddles with a narrow gap. \"HSE06, relaxed\" is no single point, but has each structure converged again in HSE06. At each charge DFT relaxed starting structures about the site, and for a full shell that stayed there a learned potential proposed more. The lowest form at the site was taken, which needn't be the lowest in the cell. Where hops were searched, it then settled, step by step, into any lower minimum that it reaches with its electrons kept, either over less than 0.2 eV or, if that minimum is no hop away, by a way no higher than its lowest hop. Values are for the settled form unless they say otherwise. Only forms with the H on metal were searched, and a hydroxyl beside trapped electrons may lie lower. Further electrons count as the defect's if a metal within 4.2 Å of the H has a good share of them, so their trap may be a new bond beside it. Some starts at −1 moved metals or an O by 1 to 3 Å to make room for one, and how fast such a form arises is unknown. The learned potential followed up only the first round of those starts, and only where that gave a new or lower form. A formation energy has the Fermi level at the conduction edge, counts O from ½O₂ and H from ½H₂ at rest, and has Kumagai and Oba's correction for a charge's images. A level (q/q′) is the Fermi level at which those charges tie. Levels are counted from the same method's conduction edge in the perfect cell, with its atoms at rest, so a negative one is in the gap and a positive one in the band. A hop moves an O or H by over 1.5 Å to another site, or changes what an H is bonded to. It keeps any trapped electrons at every minimum and saddle on its way, and in r²SCAN has a barrier back of at least 0.15 eV. Its barrier is r²SCAN's highest saddle over the start, with no zero-point energy or correction for images. Where it has several, those within 0.1 eV of that one were tested too, and some lower ones, as where its prefactor is large. Its rate adds the waiting time over any of them that lengthens the wait by a quarter or more in some method. An untested one may still be the slowest. A rate is along that one way, and counts no time in any minimum but the start. A hop's end may fall further. A single hop may be undone, so these aren't the activation energies of diffusion. Rates are from harmonic transition-state theory with quantum modes and no thermal expansion, times Skodje and Truhlar's tunnelling factor for a parabolic barrier. A prefactor is one saddle's rate divided by exp(−barrier/kT), so it includes the zero-point energy, which the barrier leaves out. Every method's rate has r²SCAN's prefactor, in which any other mode within 15 cm⁻¹ of zero counts as 15. A site that has no such form, as one that traps nothing, has no value. A hop is a site's lowest of its sort in r²SCAN, even where the defect would sooner ionise. A site has no value where none of that sort was converged, and may have none where its search suggests a lower one, so those that have one needn't be typical. Nor has it one in a method in which the hop is shallow, with a filled level at its start or a counted saddle over the conduction edge or within 0.3 eV of it. Two sites of a cell that give the same values, as where they lead to one form, count once. Each quantity is over the sites that have it in all the methods shown, and a method that lacks over a fifth of its sites isn't shown. Sites are grouped by the metals about the vacant site, the hydroxyl's O or the hydride, and for a level about the O that was taken out.", "film's_making": "The film is modelled by 8 cubic, periodic and stoichiometric cells of 171 atoms, with no surface and no hydrogen of their own. A learned potential cooled each from a melt, at 10 K/ps from 1,900 to 700 K, at no pressure. r²SCAN relaxed the cells to zero pressure, though a cube keeps a shear stress of about 1 GPa, and aged them: it put a vacancy (neutral, and +2) or a proton at each O, or a hydride beside each metal atom, relaxed, undid that and relaxed again, and kept any form that was over 0.04 eV lower with no O–O or metal–metal bond. A wider search can still find lower ones. A sputtered or ALD film isn't made so, and its structure may differ.", "known_errors": {"levels": "At 34 sites r²SCAN's search was repeated with twice the effort and another seed. Of their 60 forms, 49 kept their energy within 0.05 eV. Seven came out lower, by up to 0.4 eV (about 30% of r²SCAN's gap), and four higher, by up to 0.75. Forms in five compositions were relaxed again in cells eight times as large, in r²SCAN at the lower cutoff and with no new search. Some bare vacancies then gave their electrons to the band, and fell by 0.4 to 1.5 eV (30% of r²SCAN's gap or more), so the small cell can hold forms that a film wouldn't. They were all three neutral ones whose filled level lay within 0.3 eV of the conduction edge, three of 13 from there to 0.7, and seven of nine at +1 within 0.6, but none of 13 deeper forms. With electrons kept at the defect, 39 levels moved by 0.05 eV (root mean square; 4% of that gap), and 81 formation energies by 0.06, but 20 others, in which more than five atoms move over 0.5 Å, by 0.18 (15%). At the same structures, 16 r²SCAN levels differed in VASP by 0.04 eV, and 40 formation energies by 0.07 (root mean squares; 3 and 5% of the gap). From each method's conduction edge, 29 levels lay on average 0.57 eV higher in r²SCAN than in the RPA with G₀W₀'s edge, and 0.40 higher in HSE06 (19 and 14% of G₀W₀'s gap). DD-PBE0's and HISS's differed from the RPA's by 2 and 5% of it (root mean squares), though their gaps are 17% wider. Those tests were made before starts that rearrange the film were added at −1. With about twice the starts, that form's energy then stayed within 0.05 eV at 11 of 16 sites, fell at two, by up to 0.7 eV (about half of r²SCAN's gap), and rose at three, by up to 0.5. In cells eight times as large, 20 forms with two electrons trapped beside one H were relaxed again too. Five of the nine whose filled level lay over r²SCAN's conduction edge or within 0.3 eV of it gave them to the band, but none of 11 deeper ones. With their electrons kept, their levels moved by 0.05 eV (root mean square; 3% of r²SCAN's gap). ", "hops": "At 34 sites r²SCAN's search was repeated with twice the effort and another seed. Of their 50 lowest barriers, 37 stayed within 0.05 eV. The rest moved by a median of 24%, and three several-fold, mostly as the defect began in another form. At the full cutoff and with opposite finite differences, 12 hops' r²SCAN prefactors moved by 0.08 of a decade (root mean square; 20%), but the harmonic approximation itself wasn't tested. Converged again in cells eight times as large, in r²SCAN at the lower cutoff, 61 barriers moved by 0.10 eV (root mean square; 12% of their mean), and most where the defect rearranges the film widely. Nine more had saddles whose filled level lay over r²SCAN's conduction edge or within 0.3 eV of it, and at least four of those ionised. Even with their electrons kept at the defect, the nine fell by 25% on average (17% in HSE06 at those structures), and two by over 75%. At the same structures, 31 r²SCAN barriers differed in VASP by 0.05 eV (root mean square; 6%). Against the RPA at the same structures, 36 barriers of defects with H were on average 12% lower in r²SCAN, and 7 to 8% in HSE06 and DD-PBE0, while HISS's scattered by 12%. For 24 of bare vacancies, the root mean square difference was 5% in HSE06 and DD-PBE0, 10% in r²SCAN and 14% in HISS."}, "lab_check": {"levels": "We found no measured thermodynamic level or formation energy of this defect in an amorphous film, so those and their trends with composition are unchecked. In crystalline ZnO, r²SCAN makes H on an O site a shallow donor, as is observed. Five of hydrogen's harmonic wavenumbers in crystalline ZnO and In₂O₃ were 5.3% from measured ones in r²SCAN (root mean square, with the stretches' anharmonicity taken out), which just misses our bar of 5%. This defect's two were 8% low and 5% high. HSE06's gap of amorphous InGaZnO₄ is 21% under measured ones, and DD-PBE0's and HISS's are 8 to 9% over.", "hops": "We found no measured barrier or rate that is known to be this defect's, so these values are unchecked. Models of films' anneals and transistors' drift that were built on like calculations have missed their tests against measurements."}, "density_g/cm³": 6.1, "sites": "24 in 8 cells, each chosen at random, apart from its cell's others", "the level (+1/−1) from the conduction edge, in eV": {"sites": 22, "note": "At 1 of the film's sites the form at charge −1 lies over 1 eV above another trap that its search found, and such sites raise the mean. At 15 of those 22 sites it rests on a form that is shallow in r²SCAN, with a filled level over the conduction edge or within 0.3 eV of it, and half or more of such forms ionised in a larger cell."}, "the level (+1/−1) from the conduction edge once each charge has made the most downhill of its lowest few hops, if any, in eV": {"sites": 22, "note": "At 1 of the film's sites the form at charge −1 lies over 1 eV above another trap that its search found, and such sites raise the mean. At 15 of those 22 sites it rests on a form that is shallow in r²SCAN, with a filled level over the conduction edge or within 0.3 eV of it, and half or more of such forms ionised in a larger cell."}, "the formation energy at charge +1, in eV": {"sites": 24}, "the formation energy at charge −1, in eV": {"sites": 22, "note": "At 1 of the film's sites the form at charge −1 lies over 1 eV above another trap that its search found, and such sites raise the mean. At 15 of those 22 sites it rests on a form that is shallow in r²SCAN, with a filled level over the conduction edge or within 0.3 eV of it, and half or more of such forms ionised in a larger cell."}, "the trapped electrons' Kohn–Sham level, where it's the highest filled one, at charge −1, from the conduction edge, in eV": {"sites": 22, "note": "It leaves out any site whose level is buried in the valence band in one of these methods, and so may be too shallow. At 15 of those 22 sites it rests on a form that is shallow in r²SCAN, with a filled level over the conduction edge or within 0.3 eV of it, and half or more of such forms ionised in a larger cell."}, "the energy of filling the same site's vacancy from H₂, from charge 0 to +1, for each H and with electrons at the conduction edge, in eV": {"sites": 23}, "the energy of filling the same site's vacancy from H₂, from charge +2 to +1, for each H and with electrons at the conduction edge, in eV": {"sites": 23}, "the barrier of the lowest hop found at charge +1 (from H on metal to a hydroxyl), in eV": {"sites": 23}, "log10 of the rate per second of the lowest hop found at charge +1 (from H on metal to a hydroxyl), at 100 °C": {"sites": 23}, "log10 of the rate per second of the lowest hop found at charge +1 (from H on metal to a hydroxyl), at 250 °C": {"sites": 23}, "log10 of the rate per second of the lowest hop found at charge +1 (from H on metal to a hydroxyl), at 400 °C": {"sites": 23}, "the barrier of the lowest hop found at charge +1 (H moves among the metals), in eV": {"sites": 14}, "log10 of the rate per second of the lowest hop found at charge +1 (H moves among the metals), at 100 °C": {"sites": 14}, "log10 of the rate per second of the lowest hop found at charge +1 (H moves among the metals), at 250 °C": {"sites": 14}, "log10 of the rate per second of the lowest hop found at charge +1 (H moves among the metals), at 400 °C": {"sites": 14}}